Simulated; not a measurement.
{"series": "Al(iPr-amd)* (iPr-amd is N,N'-diisopropylacetamidinate, C8H17N2), on the clean faces of conductors", "what_changes": "the face", "about": "These values are gathered from the members' own records, and the series may have further members that aren't given here. A pair of members is compared in the methods that have both. The methods disagree on it if two put it in opposite orders, each by more than any stated margin, and it's otherwise too close to tell if one is within that margin. Signs are counted likewise. A percentage is null where the mean size is within the margin. Agreement between methods doesn't show that they're right.", "quantities": [{"quantity": "the energy of Al(solid) + 8 CH4(g) + 2 NH3(g) → Al(iPr-amd)* + 10.5 H2(g), in eV", "methods_and_checks": ["Plane-wave PAW DFT. rev-vdW-DF2 made the structures and vibrations, from starts that learned potentials proposed, and r²SCAN+rVV10, optB88-vdW and RPBE are single points on those structures. optB88-vdW is close kin to rev-vdW-DF2, so their agreement shows little, and RPBE has no dispersion, so it binds large fragments too weakly. A star marks what is adsorbed. Each fragment is alone in its cell on a clean face, where a film that grows is crowded and rough. Energies are electronic, with no zero-point energy unless they say so. Against 9 binding energies of H, O and small molecules on Ru, Rh and Ir, derived from measurements, the mean absolute error was 0.33 eV (29% of the mean size) in rev-vdW-DF2, 0.49 (43%) in r²SCAN+rVV10, 0.33 (29%) in optB88-vdW and 0.29 (25%) in RPBE. In rev-vdW-DF2, all of them were too strong. RPBE's error is mostly that of NH₃ and two alkanes, which it binds too weakly or not at all. In rev-vdW-DF2, 7 differences between them of over 0.2 eV (0.61 on average) were 25% off, and 100% had the right sign. So rev-vdW-DF2 missed our pass mark (0.2 eV and 25%, with differences under 50% off and 85% right in sign). Trends between faces are barely tested. No measured case had a halogen, a precursor or a large ligand, or was on Mo or a compound. In all 26 whole reactions that were checked against tabulated enthalpies (of metal halides, carbonyls and RuO₄), all four methods put the way from the gaseous precursor to the film too far uphill, by a mean 1.6 to 1.9 eV a molecule (47% to 57% of the mean size). Their spread doesn't show this error, and how it's shared among the steps is unknown."], "members": [{"member": "Co(0001)", "rev-vdW-DF2": 3.95, "r²SCAN+rVV10": 4.85, "optB88-vdW": 3.62, "RPBE": 6.83}, {"member": "CoAl(110)", "rev-vdW-DF2": 3.66, "r²SCAN+rVV10": 4.37, "optB88-vdW": 3.38, "RPBE": 6.5}, {"member": "Cu(111)", "rev-vdW-DF2": 4.45, "r²SCAN+rVV10": 5.09, "optB88-vdW": 4.11, "RPBE": 7.34}, {"member": "NiAl(100)", "rev-vdW-DF2": 4.1, "r²SCAN+rVV10": 4.9, "optB88-vdW": 3.78, "RPBE": 7.82}, {"member": "NiAl(110)", "rev-vdW-DF2": 4.28, "r²SCAN+rVV10": 5.0, "optB88-vdW": 4.0, "RPBE": 6.95}, {"member": "Ni₂Al₃(10-11)", "rev-vdW-DF2": 4.77, "r²SCAN+rVV10": 5.74, "optB88-vdW": 4.44, "RPBE": 8.25}, {"member": "η₂-CuAl(001)", "rev-vdW-DF2": 5.11, "r²SCAN+rVV10": 6.06, "optB88-vdW": 4.77, "RPBE": 8.22}, {"member": "θ-CuAl₂(001)", "rev-vdW-DF2": 5.17, "r²SCAN+rVV10": 6.02, "optB88-vdW": 4.88, "RPBE": 8.57}, {"member": "θ-CuAl₂(101)", "rev-vdW-DF2": 5.0, "r²SCAN+rVV10": 5.82, "optB88-vdW": 4.74, "RPBE": 7.6}], "agreement": {"margin": 0.05, "all methods but RPBE": {"on_each_member's_sign": {"agree": 9, "disagree": 0}, "on_each_pair's_order": {"agree": 33, "disagree": 0, "too_close_to_tell": 3}}, "all methods": {"on_each_member's_sign": {"agree": 9, "disagree": 0}, "on_each_pair's_order": {"agree": 28, "disagree": 4, "too_close_to_tell": 4}}, "r²SCAN+rVV10 against rev-vdW-DF2": {"on_each_member's_sign": {"agree": 9, "disagree": 0}, "on_each_pair's_order": {"agree": 34, "disagree": 0, "too_close_to_tell": 2}, "mean_difference": 0.818, "mean_absolute_difference_as_percent_of_the_mean_size": 18.2, "mean_absolute_difference_in_changes_between_members_as_percent_of_their_mean_size": 20.7}, "optB88-vdW against rev-vdW-DF2": {"on_each_member's_sign": {"agree": 9, "disagree": 0}, "on_each_pair's_order": {"agree": 35, "disagree": 0, "too_close_to_tell": 1}, "mean_difference": -0.308, "mean_absolute_difference_as_percent_of_the_mean_size": 6.8, "mean_absolute_difference_in_changes_between_members_as_percent_of_their_mean_size": 5.4}, "RPBE against rev-vdW-DF2": {"on_each_member's_sign": {"agree": 9, "disagree": 0}, "on_each_pair's_order": {"agree": 31, "disagree": 4, "too_close_to_tell": 1}, "mean_difference": 3.07, "mean_absolute_difference_as_percent_of_the_mean_size": 68.1, "mean_absolute_difference_in_changes_between_members_as_percent_of_their_mean_size": 69.9}}}]}